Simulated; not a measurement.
{"formula": "YbSeO4", "space_group": "Cmcm", "property": "optical response and colour of a metal", "method": {"name": "r²SCAN", "program": "dft", "known_error": "In our tests on 21 metals, its reflectance near 633 nm missed the measured one by 4 percentage points in the median, but by 19 to 28 in copper, TiN and AuAl₂, and in an earlier test by 38 in VN."}, "notes": ["The spectrum is that of independent particles, without local fields or spin–orbit coupling. The free electrons' damping isn't calculated, but taken as 0.1 eV. The transitions between bands are smeared by 0.1 eV, and their lifetimes, which would smooth peaks and dips, are left out.", "A reflectance is a flat surface's at normal incidence, and the colour is that of its mirror reflection in daylight. They and ε are means over polarisations. The film is free-standing and has that mean ε, and the sunlight is AM1.5G. The sphere is far smaller than the wavelength, and a value for a range is a mean over photon energy. The dip is the lowest clear local minimum from 390 to 750 nm, and its place is only rough.", "Correlation, which makes the electrons of a narrow f band heavier, is left out, so the real plasma energies are probably lower. r²SCAN misplaces the f levels of Yb, so the transitions from or to them are unreliable.", "The lowest plasmon is taken as the first energy at which ε₁ rises through zero with an ε₂ under 2, or under 5 if that zero is sharp. The strongest peak of energy loss can lie far higher.", "The remaining notes are on the crystal's structure and ground state.", "r²SCAN binds trivalent Yb too weakly, by about 0.6 eV for each Yb atom beyond its usual error, and divalent YbCl₂ by 0.4, in our tests against measurement."], "caution": "The crystal's structure or ground state is in some doubt; see the notes after the results.", "values": {"unscreened_plasma_energy_of_free_electrons_eV": 0.74, "least_unscreened_plasma_energy_over_polarisations_eV": 0.63, "polarisation_of_plasmon_and_onset": "along c", "lowest_plasmon_eV": 1.58, "interband_onset_eV": null, "width_of_clear_window_above_plasmon_eV": 1.34, "reflectance_percent": {"450 nm": 12, "550 nm": 8, "633 nm": 5, "650 nm": 5}, "permittivity_at_633_nm": {"ε1": 2.5, "ε2": 0.01}, "dip_in_reflectance": {"wavelength_nm": 740, "reflectance_percent": 2}, "interband_ε2": {"0.5 eV": 12, "0.75 eV": 7.8, "1 eV": 5.8, "1.25 eV": 2.1, "1.5 eV": 0.46, "2 eV": 0.0, "3 eV": 1.4, "5 eV": 0.66}, "colour_CIELAB": {"L*": 33, "a*": -1, "b*": -13, "C*": 13}, "sunlight_absorbed_by_an_opaque_piece_percent": 83, "daylight_through_a_10_nm_film_percent": 98, "width_of_hyperbolic_range_eV": 0.05, "absorption_of_a_small_sphere_in_water_um2_per_um3": {"400 to 700 nm": 1.5, "700 to 1350 nm": 12}, "mean_interband_ε2_from_800_to_2500_nm": 5.0}, "structure": {"cell": {"a": 7.212, "b": 6.43, "c": 7.187}, "sites": [["Yb", "4c", 0, 0.1338, 0.25], ["Se", "4c", 0, 0.6407, 0.25], ["O", "8f", 0, 0.1953, 0.5687], ["O", "8g", 0.1839, 0.4824, 0.25]], "relaxed_in": "r²SCAN", "starting_structure": "a calculated one from the Open Quantum Materials Database"}, "ground_state": {"method": "r²SCAN", "program": "dft", "energy_above_hull_meV_per_atom": 186, "magnetic_order": "none"}, "notes_on_the_results": {"notes": ["The free electrons' plasma energy is 0.74 eV (0.6 along a, 0.7 along b and 0.9 along c). The plasmon is given for light polarised along c, where the crystal conducts best. That polarisation's ε₁ first rises through zero at 0.14 eV, but with an ε₂ of 38 that is too damped to count as a plasmon. The lowest zero that is sharp, or has little loss, is the plasmon at 1.58 eV. By axis, the lowest plasmons are: none under 8 eV (a zero at 0.13 eV is too damped) along a, 1.47 eV along b and 1.58 eV (a zero at 0.14 eV is too damped) along c.", "Up to 8 eV, the mean ε₂ of the transitions between bands has local peaks of 1.5 at 3.1 eV, 1.1 at 4.7 eV and 2.6 at 6.4 eV. For light polarised along c, the ε₂ of the transitions between bands is already over 1 at 0.3 eV, the lowest energy that is looked at, so no onset is given. But it falls under 1 higher up. Counting only energies below 5 eV, it stays there longest from 3.26 eV, and that stretch ends at 5.56 eV. It stays under 1 from the plasmon up to 2.91 eV, which is a clear window of 1.34 eV.", "At 633 nm, depending on the polarisation, it reflects 8% along a, 5% along b and 3% along c, a contrast of 6 points by the unrounded values.", "Between 0.5 and 5 eV, a small sphere of it in water absorbs with its most prominent peak at 1.26 eV, where its cross-section for each volume is 26 μm² per μm³ and ε is −1.9 + 2.6i for the polarisation that absorbs most. The sphere's plasmon needs ε₁ near −3.5 and a small ε₂.", "From 1.47 eV to 1.52 eV the crystal is hyperbolic: ε₁ is negative for one polarisation and positive for another, and in both larger in size than ε₂. The loss matters least at 1.48 eV, where ε is 2.2 + 0.12i along a, 0.09 + 0.80i along b and −0.79 + 0.76i along c. Its lower end is set by the negative ε₁, and just beyond it ε is −0.92 + 0.93i along c. Its upper end is set by the negative ε₁, and just beyond it ε is −0.39 + 0.42i along c.", "The remaining notes are on the crystal's structure and ground state.", "Another structure of this formula, one built by analogy with a form of CaSeO₄, in space group Cmce, lies 61 meV per atom below the crystal.", "r²SCAN puts ytterbium's filled 4f states too high, which often closes a gap. In that functional the crystal's electrons nearly fill whole bands, so the real one may well be a semiconductor.", "Spin–orbit coupling takes the ground state's density of states at the Fermi level from 0.50 to 0.00 per eV per atom. So large a change may come from a sharp peak, and is then unreliable."]}, "run_times": {"this_property": ["r²SCAN single point with independent-particle optics (12 atoms, 392 k-points, 196-point k-mesh for the optics, 127 bands, k·p interpolation between the k-points): 43 s on 4 vCPUs (AMD EPYC)."]}}